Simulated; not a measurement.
{"film": "amorphous In–Ga–Zn oxide (In:Ga:Zn = 2:1:1)", "defect": "a doubly ionised oxygen vacancy", "series": "Oxygen vacancies in whole cells of amorphous In–Ga–Zn oxides, from film to film", "method": "Plane-wave PAW DFT in our DFT code, at the one k-point (¼, ¼, ¼) and at the film's own fixed lattice. r²SCAN found the structures, with the middle of a smooth cutoff at 330 eV in the searches and then at 540 eV. HSE06, DD-PBE0 and HISS are single points at those structures, at 510 eV. DD-PBE0 has 1/ε∞ = 0.267 of exact exchange, by the film's calculated ε∞, and HISS is a double range-separated hybrid. An even number of electrons was relaxed without spin, and then tested for a lower magnetic state in r²SCAN, but not in the hybrids. \"HSE06, relaxed\" has each structure converged again in HSE06. The search alone was at the k-point (½, ½, ½). A site is named by the metals about its O in the perfect film. A vacancy's site is the O's place that is left over when all O are matched to those by the least movement. The vacancy was relaxed at every O, and again with each near O halfway into it. Further starts came from a learned potential, which relaxed nine hard shakes at every O, and annealed the 16 lowest sites for 16 ps at up to 900 K. The neutral vacancy was relaxed at every O and about the lowest ionised forms, with metals drawn together, but had no anneal of its own, which may raise the level. A neutral form counts only if it keeps its electrons, though one that gives them to the conduction band may lie lower. A minimum or a hop wasn't kept if its atoms that move over 0.5 Å (16 or more, for a neutral form) form a chain across the cell, and so join their own images. A glass can relax for good when it's disturbed. So at low or limiting minima the defect was undone and the film relaxed, and any gain of over 0.05 eV was added back there, and at each minimum that is nearer to that film than to the first. That test can miss a gain, so a low site may still owe some of its depth to one. It can also find a gain that a form hadn't taken, which puts that form too high. A vacancy's O was put back in its own place and in other holes, 24 of them for the lowest sites. A minimum's chain across the cell was counted from the first film. But once the search had ended, up to two refused minima of charge +2 were tested further, if they lay over 0.05 eV under the lowest and had no chain as counted from a film that had relaxed for good. Each was kept if it stayed that low after more tests for a gain, and also after allowing for its change against plain vacancies in a cell four times as large. A gain that those tests found was also added back at any kept minimum that is nearer to its film than to every earlier one. The table's energies are r²SCAN single points at 540 eV on the search's structures. An O's lowest minimum may also be one that the search for hops came upon, and the low sites were searched hardest. The cell's lowest were relaxed again at 540 eV. A linear fit of ours, of the hybrids' energies to interatomic distances, then picked any further minima of charge +2 that a hybrid might put under the lowest, and up to three of those were converged too. One was passed over if it lay in another relaxed film, or if its own or a neighbour's undoing showed a gain in r²SCAN, or by that fit one of over half its depth in a hybrid. No value is the fit's. A formation energy has the Fermi level at the same method's conduction edge, with the atoms at rest, counts O from ½O₂ and H from ½H₂, and has Kumagai and Oba's correction for a charge's images, as the mean over the cell's converged structures at that charge. The level is the Fermi level at which the lowest forms that were found at the two charges tie, wherever they lie in the cell. It's counted from that edge, so one in the gap is negative. Lengths, charges and harmonic wavenumbers are r²SCAN's. In, Ga and Zn count as bonded to O within 2.65, 2.35 and 2.5 Å, and to H within 2.45, 2.2 and 2.25. A bond to O is broken or made if it passes that by 0.15 Å on both sides.", "film's_making": "The film is modelled by 8 cubic, periodic and stoichiometric cells of 171 atoms, with no surface and no hydrogen of their own. A learned potential cooled each from a melt, at 10 K/ps from 1,900 to 700 K, at no pressure. r²SCAN relaxed the cells to zero pressure, though a cube keeps a shear stress of about 1 GPa, and aged them: it put a vacancy (neutral, and +2) or a proton at each O, or a hydride beside each metal atom, relaxed, undid that and relaxed again, and kept any form that was over 0.04 eV lower with no O–O or metal–metal bond. A wider search can still find lower ones. A sputtered or ALD film isn't made so, and its structure may differ.", "known_errors": "In six cells of different compositions, r²SCAN's search for the ionised vacancy went on with more starts at every O, about 65% more hops and a longer anneal at 1,000 K, which lowered the lowest site in two, by 0.05 and 0.15 eV (2 and 10% of the long-range barrier). None of those cells was of lowered density. A minimum that is nearer to several relaxed films than to the first takes the greatest of their gains, which may be too much. At the search's own sites every method takes r²SCAN's gain, which the lowest has in about a third of the cells. Some of a site's depth in a hybrid may be a gain of the film's that r²SCAN lacks. The remaining tests were of defects at single sites in such films. Forms in five compositions were relaxed again in cells eight times as large, in r²SCAN at the lower cutoff and with no new search. Some bare vacancies then gave their electrons to the band, and fell by 0.4 to 1.5 eV (30% of r²SCAN's gap or more), so the small cell can hold forms that a film wouldn't. They were all three neutral ones whose filled level lay within 0.3 eV of the conduction edge, three of 13 from there to 0.7, and seven of nine at +1 within 0.6, but none of 13 deeper forms. With electrons kept at the defect, 39 levels moved by 0.05 eV (root mean square; 4% of that gap), and 81 formation energies by 0.06, but 20 others, in which more than five atoms move over 0.5 Å, by 0.18 (15%). At the same structures, 16 r²SCAN levels differed in VASP by 0.04 eV, and 40 formation energies by 0.07 (root mean squares; 3 and 5% of the gap). From each method's conduction edge, 29 levels lay on average 0.57 eV higher in r²SCAN than in the RPA with G₀W₀'s edge, and 0.40 higher in HSE06 (19 and 14% of G₀W₀'s gap). DD-PBE0's and HISS's differed from the RPA's by 2 and 5% of it (root mean squares), though their gaps are 17% wider.", "lab_check": "We found no measured thermodynamic level or formation energy of this defect in an amorphous film, so those and their trends with composition are unchecked. In crystalline ZnO, each method makes the vacancy deep, with no stable +1 charge, as is observed. Its filled level's depth there was 32% (1.0 eV) less than its absorption peak's energy in HSE06, which misses our bar of 0.8 eV, and 9 to 11% less in DD-PBE0 and HISS. With no bar set, 53 neutral vacancies' filled levels in amorphous InGaZnO₄ were compared with the mean optical depths of states in two sorts of transistor, which were put down to vacancies only by comparison with DFT. On average HSE06's were 17 and 31% too shallow, DD-PBE0's 36 and 13% too deep, and HISS's within 15%. HSE06's gap of amorphous InGaZnO₄ is 21% under measured ones, and DD-PBE0's and HISS's are 8 to 9% over.", "cell": {"name": "cell 5", "atoms": "In36 Ga18 Zn18 O99", "side_Å": 13.19, "film's_density_g/cm³": 6.1, "defects_per_cm³": "4e+20"}, "table_in_r²SCAN": {"columns": "the O that was taken out and its metals; after a plain relaxation, the O whose place is vacant, the furthest move of an atom in Å and the energy; and the energy of the lowest minimum that was found with the first O's place vacant. Energies are in eV, over the table's lowest.", "rows": ["72 In2Ga 100 2.1 1.12 0.86", "73 InGaZn 73 0.9 1.78 1.64", "74 In3Ga 74 1.3 2.51 2.51", "75 In2Ga 75 0.7 1.97 1.06", "76 In2Zn 76 1.2 0.85 0.80", "77 In2Zn2 77 0.6 2.47 2.47", "78 In3Ga 78 1.2 2.36 2.33", "79 In2Ga 79 1.3 1.42 1.30", "80 InGaZn 80 0.8 2.06 2.02", "81 In4 81 1.5 1.68 1.68", "82 InGa2 165 1.8 0.63 1.23", "83 InZn2 83 0.5 2.88 2.24", "84 In3 84 1.1 0.70 0.70", "85 In2Zn2 85 0.7 1.04 0.62", "86 In2Ga 86 0.8 2.94 2.89", "87 InGa2 87 0.8 2.60 2.60", "88 InGa2 88 0.9 2.05 1.81", "89 In3 89 0.8 1.55 1.55", "90 InGa2 90 1.3 1.09 1.09", "91 InGaZn2 91 1.6 0.51 0.51", "92 In3Ga 92 1.1 2.17 1.78", "93 InGaZn 93 0.8 1.43 0.99", "94 In2Zn2 94 0.7 2.72 2.17", "95 GaZn2 95 1.3 0.28 0.09", "96 In3 96 0.7 2.25 2.25", "97 InGaZn2 97 0.8 1.05 0.34", "98 In2GaZn 98 1.4 0.31 0.03", "99 InGaZn 99 1.1 0.82 0.80", "100 In4 100 1.0 1.12 0.83", "101 In3 101 0.5 1.41 1.36", "102 InGaZn 102 1.1 0.37 0.22", "103 In3Ga 103 1.2 1.15 1.15", "104 In3 104 0.7 0.26 0.26", "105 InGaZn2 105 1.1 0.95 0.37", "106 In2Zn 106 1.2 1.80 1.80", "107 InGa2 107 1.5 3.09 3.09", "108 In2Zn2 108 1.6 0.75 0.75", "109 InGa2 130 2.1 1.54 0.55", "110 In2Ga 110 0.9 2.18 2.11", "111 In4 111 0.8 1.83 1.44", "112 In2GaZn 112 1.1 2.25 2.06", "113 In2GaZn 113 0.7 1.65 1.60", "114 In2Zn2 114 0.9 2.01 1.99", "115 In2Ga 115 1.4 1.50 1.50", "116 InGa2 124 1.7 2.53 none", "117 InGa2 117 0.8 2.52 2.15", "118 In2Zn 118 0.8 1.37 1.31", "119 InGaZn 119 0.9 2.35 2.35", "120 In3Zn 120 0.6 2.60 2.60", "121 In4 121 0.8 2.43 2.43", "122 InGaZn 130 2.6 1.00 0.37", "123 InGa2 123 1.5 2.18 1.71", "124 In2Ga 124 0.8 1.82 1.82", "125 InGaZn 125 0.5 2.11 1.94", "126 InGaZn2 126 1.0 0.67 0.52", "127 In2Zn2 127 2.0 0.98 0.40", "128 In2Ga 128 1.4 1.18 1.18", "129 In4 129 0.3 2.41 2.41", "130 In3Zn 130 0.9 1.00 0.34", "131 In2Zn2 164 1.9 0.80 0.19", "132 InGaZn 132 1.3 2.27 2.27", "133 In2Zn2 133 0.8 2.79 2.79", "134 In2Ga 134 1.2 2.18 1.49", "135 In2GaZn 135 0.7 2.18 2.18", "136 In3Ga 84 2.2 0.70 1.63", "137 InGaZn 137 1.0 1.68 1.68", "138 InGaZn 138 1.7 2.37 2.37", "139 InGa2 139 1.2 2.34 1.96", "140 In2Ga 140 1.1 1.76 1.76", "141 In2Ga 141 1.1 1.34 1.34", "142 InZn3 142 0.7 1.40 1.31", "143 In2Ga 143 0.8 0.78 0.64", "144 In4 84 1.5 1.27 1.51", "145 In2Zn2 145 1.0 1.86 1.85", "146 InGaZn 146 0.7 1.78 1.78", "147 In2Ga 147 1.0 1.93 1.93", "148 InGa2 148 0.9 2.33 1.84", "149 In2Ga 149 1.1 1.13 0.83", "150 InZn2 150 0.8 1.27 0.40", "151 In2Ga 151 1.1 1.84 1.74", "152 InGaZn2 152 1.1 2.00 0.57", "153 In3Zn 153 1.0 2.07 1.77", "154 InGaZn 154 1.1 1.83 1.83", "155 In3 155 1.4 0.81 0.23", "156 In2 156 2.1 0.72 0.62", "157 In2Zn2 85 2.9 1.07 2.49", "158 In3Zn 158 1.1 2.03 2.03", "159 In2Zn2 159 0.9 2.36 2.36", "160 InGaZn2 130 1.5 1.54 none", "161 InGaZn 156 3.1 0.72 2.64", "162 In2GaZn 162 0.6 0.48 0.08", "163 In3Zn 163 0.8 1.85 1.80", "164 In3 164 0.3 0.98 0.00", "165 In2Zn 165 0.6 1.20 0.31", "166 In2GaZn 166 1.0 2.50 2.38", "167 In2GaZn 165 2.3 1.20 1.47", "168 In3Ga 168 1.4 1.17 1.15", "169 In2Ga 169 0.8 2.18 2.12", "170 InGaZn 170 1.2 1.70 1.70"], "after_a_plain_relaxation": {"mean_eV": 1.62, "standard_deviation_eV": 0.69, "mean_by_metals_eV": {"InGaZn2": "1.12 at 6 sites", "In3": "1.14 at 7 sites", "In2Zn": "1.30 at 4 sites", "In2GaZn": "1.51 at 7 sites", "InGaZn": "1.62 at 15 sites", "In3Ga": "1.68 at 6 sites", "In2Ga": "1.70 at 16 sites", "In2Zn2": "1.71 at 11 sites", "In4": "1.79 at 6 sites", "In3Zn": "1.91 at 5 sites", "InGa2": "2.08 at 11 sites"}}}, "cell's_gap_eV": {"r²SCAN": 1.26, "HSE06": 2.34, "DD-PBE0": 3.2, "HISS": 3.25, "HSE06, relaxed": 2.39}, "lowest_at_charge_+2": [{"site": "O 164 (In3)", "its_metals_in_the_perfect_film_(and_how_many_O_each_has)": "In at 2.06 Å (5 O), In at 2.08 Å (5 O), In at 2.20 Å (6 O)", "film's_change": {"furthest_move": "In by 1.60 Å", "move_over_0.5_Å": "4 In, 13 O and 1 Ga", "bonds_broken": "2 In–O, 2 Ga–O and 3 Zn–O", "bonds_made": "8 In–O, 1 Ga–O and 3 Zn–O"}, "atoms_within_3.5_Å_xyz": "O -0.18 0.51 1.41; In 0.61 1.84 0.02; In -2.17 0.08 0.73; O 1.36 -1.83 1.10; Ga 0.67 -0.73 2.44; O -2.20 0.08 -1.50; O -1.69 2.19 0.25; Zn -0.43 -2.73 0.41; O 2.62 1.07 0.28; O 0.74 1.83 -2.10; Zn 2.71 -1.07 -0.09; O -1.80 -1.86 1.38; O -0.60 -2.79 -1.52; O 2.43 -1.50 -1.95; In 2.10 0.32 -2.77", "formation_energy_eV": {"r²SCAN": 1.74, "HSE06": 2.1, "DD-PBE0": 2.89, "HISS": 3.28, "HSE06, relaxed": 2.15}, "notes": ["Here or in a minimum beside it the film itself has relaxed for good, for which 0.07 eV, from the search, was added to every method's energy."]}, {"site": "O 164 (In3)", "its_metals_in_the_perfect_film_(and_how_many_O_each_has)": "In at 2.06 Å (5 O), In at 2.08 Å (5 O), In at 2.20 Å (6 O)", "film's_change": {"furthest_move": "In by 1.64 Å", "move_over_0.5_Å": "4 In, 13 O and 2 Ga", "bonds_broken": "2 In–O, 3 Ga–O and 3 Zn–O", "bonds_made": "7 In–O, 2 Ga–O and 3 Zn–O"}, "atoms_within_3.5_Å_xyz": "O -0.21 0.56 1.43; In 0.60 1.87 0.02; In -2.18 0.12 0.74; O 1.37 -1.78 1.14; Ga 0.63 -0.70 2.45; O -2.20 0.10 -1.51; Zn -0.38 -2.68 0.37; O -1.68 2.22 0.21; O 2.59 1.10 0.31; O -1.75 -1.84 1.35; O 0.71 1.84 -2.11; Zn 2.73 -1.01 -0.06; O -0.60 -2.76 -1.54; O 2.38 -1.49 -1.91; In 2.06 0.33 -2.77", "formation_energy_eV": {"r²SCAN": 1.75, "HSE06": 2.15, "DD-PBE0": 2.95, "HISS": 3.36, "HSE06, relaxed": 2.19}, "notes": ["Here or in a minimum beside it the film itself has relaxed for good, for which 0.07 eV, from the search, was added to every method's energy."]}, {"site": "O 162 (In2GaZn)", "its_metals_in_the_perfect_film_(and_how_many_O_each_has)": "Ga at 1.89 Å (5 O), Zn at 2.10 Å (5 O), In at 2.16 Å (5 O), In at 2.37 Å (6 O)", "film's_change": {"furthest_move": "O by 1.68 Å", "move_over_0.5_Å": "6 O, 2 In, 1 Zn and 2 Ga", "bonds_broken": "4 In–O and 3 Zn–O", "bonds_made": "3 In–O, 1 Ga–O and 3 Zn–O"}, "atoms_within_3.5_Å_xyz": "O 1.79 -1.17 0.13; O -1.92 0.33 1.18; O 1.56 1.48 -0.90; Zn 0.37 -2.21 0.74; In -0.58 1.83 1.39; Ga 0.37 0.94 -2.16; In -2.40 -0.52 -0.64; Zn 2.48 0.57 0.66; O -1.43 -2.24 0.09; O -1.26 -0.11 -2.40; O 1.32 1.36 2.18; O -1.13 2.32 -1.52; O 1.34 -0.47 -3.04; In 2.49 -1.64 -1.78", "formation_energy_eV": {"r²SCAN": 1.82, "HSE06": 1.89, "DD-PBE0": 2.65, "HISS": 2.74, "HSE06, relaxed": 1.94}}], "lowest_at_charge_0,_from_217_starts": [{"site": "O 156 (In2)", "trapped_electrons": {"of_the_highest_filled_level": "In with 3 O has 17% (and gains 0.55 e), In with 3 O has 14% (and gains 0.49 e)", "closest_of_those_metals": "In–In at 2.77 Å, against 3.27 in the perfect film"}, "film's_change": {"furthest_move": "In by 0.34 Å"}, "atoms_within_3.5_Å_xyz": "In 1.20 0.28 -1.09; In -0.18 -1.75 0.20; O -0.23 1.73 2.21; O -0.83 -2.64 -1.56; O 2.86 1.37 -0.37; O 0.95 1.81 -2.53; O 1.81 -2.65 0.66; O 2.21 -1.40 -2.00; O -2.84 -0.11 1.68; O -3.03 -0.32 -1.37; O 2.22 -0.54 2.44; Ga -2.02 1.36 2.43", "formation_energy_eV": {"r²SCAN": 1.95, "HSE06": 1.78, "DD-PBE0": 1.81, "HISS": 2.11, "HSE06, relaxed": 1.78}}, {"site": "O 102 (InGaZn)", "trapped_electrons": {"of_the_highest_filled_level": "In with 3 O has 24% (and gains 0.68 e), Zn with 3 O has 18% (and gains 0.38 e)", "closest_of_those_metals": "In–Zn at 2.66 Å, against 3.57 in the perfect film"}, "film's_change": {"furthest_move": "O by 1.47 Å", "move_over_0.5_Å": "2 O, 1 Ga and 1 In", "bonds_broken": "1 Zn–O", "bonds_made": "1 In–O and 1 Ga–O"}, "atoms_within_3.5_Å_xyz": "In -0.04 1.53 0.13; Zn 0.27 -0.20 -1.86; O -0.79 1.02 2.05; O 1.80 -2.19 0.52; O 2.20 0.16 1.88; O -1.68 -0.74 -2.30; Ga 1.50 -1.54 2.19; In -1.99 -0.61 2.28; Ga -2.24 -1.92 -0.97; O -2.90 -1.04 0.48; O 1.28 -2.06 -2.04; Ga 0.75 -3.20 -0.61; O -0.17 -1.58 3.01; O 0.93 2.97 1.47; O -1.05 -3.26 -0.52", "formation_energy_eV": {"r²SCAN": 2.32, "HSE06": 2.23, "DD-PBE0": 2.27, "HISS": 2.66, "HSE06, relaxed": 2.22}}], "level_(+2/0)_from_the_conduction_edge_eV": {"r²SCAN": 0.1, "HSE06": -0.06, "DD-PBE0": -0.42, "HISS": -0.31, "HSE06, relaxed": -0.08}, "methods_agree_on_its_sign": false, "notes": ["The defect was undone at 64 minima of charge +2, and gains of up to 0.07 eV were added back at 15 of all 582.", "In the search's r²SCAN a refused minimum lay 0.21 eV (15% of the long-range barrier) under the lowest site, in a film that had relaxed for good, with the gain that was then known added back. It wasn't kept, as its own or a neighbouring minimum's test found a still lower film, though it may not have taken all that gain.", "In the search's r²SCAN a refused minimum lay 0.18 eV (13% of the long-range barrier) under the lowest site, in a film that had relaxed for good, with the gain that was then known added back. It wasn't kept, as its own or a neighbouring minimum's test found a still lower film, though it may not have taken all that gain."], "run_times": ["rough r²SCAN relaxations of a search, in our DFT code, 124 runs (170 atoms): 88 to 1,747 s each on 4 vCPUs (AMD EPYC, Intel Xeon).", "relaxations with a learned potential, and not DFT, 2 runs (170 atoms): 88 to 94 s each on one shared H100.", "anneals by molecular dynamics, and relaxations with a learned potential, and not DFT, 2 runs (170 atoms): 248 to 334 s each on one shared H100.", "r²SCAN single points at the search's sites, with the search for lower states, in our DFT code, 7 runs (170 atoms): 3,298 to 5,900 s each on 8 vCPUs (Intel Xeon).", "r²SCAN relaxation and single point, in our DFT code, 10 runs (170 to 171 atoms): 174 to 389 s each on 8 vCPUs (AMD EPYC, Intel Xeon).", "single points in HSE06, DD-PBE0, HISS, with the search for lower states, in our DFT code, 17 runs (170 to 171 atoms): 42 to 84 s each on one H100.", "HSE06 relaxation and single point, in our DFT code, 9 runs (170 atoms): 23 to 37 s each on one H100.", "HSE06 relaxation and single point, in our DFT code (171 atoms): 23 s on one H200.", "rough r²SCAN relaxations of a search, in our DFT code (171 atoms): 49 s on 8 vCPUs (AMD EPYC).", "single points in r²SCAN, HSE06, DD-PBE0, HISS, with the search for lower states, in our DFT code (171 atoms): 144 s on one H200.", "single points in HSE06, with the search for lower states, in our DFT code (171 atoms): 37 s on one H200.", "the whole cell's rough r²SCAN force constants, by finite differences, in our DFT code, 14 runs (170 atoms): 133 to 193 s each on one H100.", "r²SCAN saddle search and single point, in our DFT code, 7 runs (170 atoms): 205 to 483 s each on 8 vCPUs (AMD EPYC, Intel Xeon).", "HSE06 saddle search and single point, in our DFT code, 7 runs (170 atoms): 30 to 41 s each on one H100.", "the molecule O₂ in each method, in our DFT code (2 atoms): 291 s on 8 vCPUs (AMD EPYC)."]}